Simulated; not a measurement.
{"formula": "CoAuSn4", "space_group": "P4/mmm", "property": "plasma frequency and Fermi velocity", "method": {"name": "r²SCAN", "program": "The DFT code and BoltzTraP2 26.3.1", "known_error": "In our tests on 28 metals, its plasma frequencies missed the measured ones by 13% in the median and were mostly too high, most of all in the magnets Fe and FeSn, at 1.7 and 2.6 times the measured."}, "notes": ["BoltzTraP2 interpolated the bands from 952 irreducible k-points. The sums over the Fermi surface are at 300 K, without spin–orbit coupling. The plasma frequency is Drude's, unscreened. All electrons are taken to have one mean free path λ, which isn't calculated. Correlations that make electrons heavier are left out.", "These are the figures of the magnetic order that is given, and can change much with that order.", "The remaining notes are on the crystal's structure and ground state.", "r²SCAN puts the magnetic metals Cr, Fe and Co too low in energy beside many of their compounds, so one that has been made can seem unstable, most of all where that element is among its competing phases. r²SCAN puts grey tin, the reference for Sn, about 0.1 eV per atom too far below white tin, the metal (against the real difference in Mehl et al., arXiv:2010.07168). So a metal's formation energy can be about 0.1 eV too high for each Sn atom, as our fit to measured intermetallics also finds, with a wide scatter. That changes its energy above the hull only where elemental Sn is a competing phase."], "caution": "The crystal's structure or ground state is in some doubt; see the notes after the results.", "values": {"plasma_frequency_eV": 5.01, "rms_fermi_velocity_1e5_m_per_s": 7.46, "resistivity_times_mean_free_path_1e-16_ohm_m2": 16.4, "lowest_plasma_frequency_eV": 4.97, "highest_plasma_frequency_eV": 5.03, "resistivity_times_mean_free_path_along_best_axis_1e-16_ohm_m2": 16.0, "resistivity_times_mean_free_path_along_worst_axis_1e-16_ohm_m2": 16.5, "spin_polarisation_of_current_percent": 46}, "structure": {"cell": {"a": 4.497, "c": 6.604}, "sites": [["Co", "1a", 0, 0, 0], ["Au", "1d", 0.5, 0.5, 0.5], ["Sn", "4i", 0, 0.5, 0.2306]], "relaxed_in": "r²SCAN", "starting_structure": "a calculated one from the Alexandria database"}, "ground_state": {"method": "r²SCAN", "program": "dft", "energy_above_hull_meV_per_atom": 69, "magnetic_order": "ferromagnetic", "kind_of_order_is_decided_in_this_method": false}, "notes_on_the_results": {"notes": ["The plasma frequency is 5.03 eV in the ab plane and 4.97 along c, with a root mean square of 5.01.", "The resistivity times λ is 16.5 × 10⁻¹⁶ Ω m² in the ab plane and 16.0 along c, with a harmonic mean of 16.4.", "The mean plasma frequency is 4.28 eV for the majority spin and 2.60 eV for the minority spin, which add in squares. In these sums the two spins have 0.20 and 0.18 states per eV and atom, with root-mean-square velocities of 8.79 and 5.63 × 10⁵ m/s. With one relaxation time, the current's spin polarisation is 46%, in favour of the majority spin.", "The remaining notes are on the crystal's structure and ground state.", "The magnetic order is undecided, since the lowest states are too close to rank with confidence. DFT often gives a metal weak moments that the real one lacks, so this one's may not be real."]}, "run_times": {"this_property": ["r²SCAN single point with band energies, 7 runs (6 atoms, 800 k-points, spin-polarised): from 14 s (bands at 160 k-points) to 27 s (bands at 952 k-points) on 16 vCPUs (AMD EPYC), summing to 2.2 min.", "BoltzTraP2, band interpolation and Boltzmann transport, 4 runs (6 atoms): from 12 s (8 bands, 72 irreducible k-points) to 26 s (9 bands, 952 irreducible k-points) on 4 vCPUs (AMD EPYC), summing to 69 s.", "Together these used 40 vCPU-minutes."]}}